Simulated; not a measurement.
{"formula": "In7Ga3", "space_group": "P-1", "property": "electric field gradients and quadrupole couplings", "method": {"name": "r²SCAN", "program": "dft", "known_error": "In our tests on 74 crystals, 83 quadrupole couplings of various elements lay typically 10% from the measured ones, and within 25% four times in five, though small ones can be far off."}, "notes": ["The gradients are for atoms at rest. Vzz is the tensor's principal value of largest size. A coupling is the size of eQVzz/h, for the isotope's tabulated quadrupole moment Q (Stone, IAEA, INDC(NDS)-0833, 2021). A site's number counts its element's sites in the structure's order.", "Spin–orbit coupling is left out, which can move the gradients at and beside In. In our tests it moved some heavy elements' by next to nothing, and Bi's in Bi₂Se₃ by over half."], "caution": "The crystal's structure or ground state is in some doubt; see the notes after the results.", "structure": {"cell": {"a": 4.536, "b": 8.454, "c": 7.466, "alpha": 120.41, "beta": 91.09, "gamma": 86.28}, "sites": [["In", "1a", 0, 0, 0], ["In", "2i", 0.1575, 0.6049, 0.4187], ["In", "2i", 0.2267, 0.0983, 0.6586], ["In", "2i", 0.4402, 0.6888, 0.944], ["Ga", "1c", 0, 0.5, 0], ["Ga", "2i", 0.372, 0.1964, 0.3408]], "relaxed_in": "r²SCAN", "starting_structure": "a calculated one from the Alexandria database"}, "values": {"sites": {"In1": {"Vzz_1e21_V_per_m2": -13.4, "asymmetry": 0.65, "isotope": "115In", "quadrupole_coupling_size_MHz": 250, "highest_NQR_line_MHz": 40.2}, "In2": {"Vzz_1e21_V_per_m2": 5.95, "asymmetry": 0.68, "isotope": "115In", "quadrupole_coupling_size_MHz": 111, "highest_NQR_line_MHz": 17.8}, "In3": {"Vzz_1e21_V_per_m2": -11.0, "asymmetry": 0.54, "isotope": "115In", "quadrupole_coupling_size_MHz": 205, "highest_NQR_line_MHz": 33.3}, "In4": {"Vzz_1e21_V_per_m2": 5.66, "asymmetry": 0.6, "isotope": "115In", "quadrupole_coupling_size_MHz": 106, "highest_NQR_line_MHz": 17.1}, "Ga1": {"Vzz_1e21_V_per_m2": 5.51, "asymmetry": 0.49, "Vzz_axis": "at 82° to its shortest bond (to In)", "isotope": "69Ga", "quadrupole_coupling_size_MHz": 22.8, "highest_NQR_line_MHz": 11.8}, "Ga2": {"Vzz_1e21_V_per_m2": -4.45, "asymmetry": 0.73, "Vzz_axis": "at 30° to its shortest bond (to In)", "isotope": "69Ga", "quadrupole_coupling_size_MHz": 18.4, "highest_NQR_line_MHz": 10.0}}}, "ground_state": {"method": "r²SCAN", "program": "dft", "energy_above_hull_meV_per_atom": 37, "magnetic_order": "none"}, "notes_on_the_results": {"notes": ["By Löwdin's projections, Ga1's p orbital along the axis of Vzz holds 0.61 electrons, and the two across it 0.74 each on average; Ga2's p orbital along the axis of Vzz holds 0.74 electrons, and the two across it 0.63 each on average. These counts move charge from anions to cations, so they compare only between sites with like neighbours, and to about 0.03 electron. In our tests an imbalance of under 0.2 electron followed the gradient poorly.", "At In1, In2, In3 and In4, a coarser mesh of k-points may change the gradient by up to a quarter, or by 0.04 × 10²¹ V/m² where it is small.", "The remaining notes are on the crystal's structure and ground state.", "The crystal's relaxation moved far from the starting structure."]}, "run_times": {"this_property": ["r²SCAN single point with electric field gradients, 2 runs (10 atoms): 38 s (784 k-points) and 50 s (1,620 k-points) on 16 vCPUs (AMD EPYC).", "r²SCAN single point (10 atoms, 420 k-points): 31 s on 16 vCPUs (AMD EPYC).", "Together these used 32 vCPU-minutes."]}}